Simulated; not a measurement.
{"material": "amorphous Si₉₃La₇ oxide", "family": "silicate glasses and oxynitrides", "design": {"base": "Si", "second": "La", "second_percent": 7, "third": null, "third_percent": 0, "fourth": null, "fourth_percent": 0, "nitrogen": 0}, "nominal_atomic_percent": {"La": 2.36, "O": 66.27, "Si": 31.37}, "method": "One cell of this glass, which learned potentials quenched from the melt and DFT then relaxed. One cell's values scatter about the glass's. Springs kept the hot anions from pairing. So fast a quench leaves more disorder than a real glass has, and the composition may really crystallise or unmix. VASP then calculated the cells in r²SCAN+rVV10 at one k-point, without spin. A cell counts as relaxed if no force is over 0.15 eV/Å. A learned potential proposes how the ions follow a strain or a field, and directions in which it slides are pinned. That can leave one cell's modulus a fifth too high. The moduli are Voigt's averages, an upper bound. Neighbours are counted within 1.32 times the cation's usual distance to its three nearest anions, and their means are over the cations. The mean bond length averages each kind of bond's median. The formation energy is from the elements' crystals and molecules, whose runs had their own cutoff and k-meshes, with no correction. The electrons' responses are plain r²SCAN's. The spectrum is of independent electrons on a finer mesh, with the empty bands raised by HSE06's shift. Tauc's line is fitted where α is 30,000 to 200,000 per cm, and no gap is given where it ends well below the cells' lowest transitions. The index is at 633 nm, from ε∞ in a finite field, with that spectrum's dispersion.", "check_against_measurements": {"summary": "Against measurements on dense films and bulk glasses of oxides and oxynitrides, this method's mean error, and its root-mean-square error in a change, were: density 1% low and 5% (45 cases); Young's modulus 18% low and 21% (29 cases); index 1% high and 3% (34 cases); dielectric constant κ 3% low and 37% (76 cases); Tauc gap 13% low and 23% (31 cases, and 1 with no value). Over amorphous materials of all sorts, they were 1% high and 2% for 50 bond lengths, and 1% high and 13% for 53 coordination numbers. No formation energy or thermal conductivity was compared.", "properties": {"density": {"bar": "met", "least_change_taken_as_resolved": "12%"}, "Young's modulus": {"bar": "missed, with an error in a change of 21% (23% among films), against a bar of 11% and 64% for predicting no change", "least_change_taken_as_resolved": "26%"}, "refractive index": {"bar": "missed, with an error in a change of 4.1% among films, against a bar of 3.5% and 19% for predicting no change", "least_change_taken_as_resolved": "7%"}, "dielectric constant κ": {"bar": "missed, with an error in a change of 37% (45% among films), against a bar of 15% and 90% for predicting no change", "least_change_taken_as_resolved": "45%"}, "Tauc gap": {"bar": "missed, with an error in a change of 23%, against a bar of 9% and 39% for predicting no change", "least_change_taken_as_resolved": "26%"}, "mean bond length": {"bar": "missed, with an error in a change of 2.7% among films, against a bar of 2% and 22% for predicting no change", "least_change_taken_as_resolved": "4%"}, "mean coordination number": {"bar": "missed, with an error in a change of 13% (15% among films), against a bar of 10% and 69% for predicting no change", "least_change_taken_as_resolved": "17%"}}}, "atoms_in_the_cell": {"La": 2, "O": 67, "Si": 32}, "density_g_per_cm3": 2.464, "youngs_modulus_gpa": 73.429, "mean_coordination": 4.0, "mean_bond_length_angstrom": 1.658, "formation_energy_ev_per_atom": -3.006, "bulk_modulus_gpa": 52.634, "shear_modulus_gpa": 28.966, "failures": [], "structure_from_the_learned_potential": {"cubic_cell_side_angstrom": 11.485, "positions_angstrom": {"La": [[8.145, 4.657, 2.212], [1.209, 10.815, 9.709]], "O": [[1.557, 1.151, 2.581], [2.455, 4.926, 7.126], [3.27, 7.981, 1.769], [0.754, 3.639, 2.749], [1.937, 3.515, 0.399], [10.058, 9.031, 0.606], [5.466, 9.313, 6.733], [10.904, 2.22, 6.744], [10.671, 6.99, 10.658], [8.133, 6.464, 6.792], [2.061, 8.221, 8.505], [4.186, 7.883, 10.022], [0.961, 6.966, 6.439], [0.003, 4.728, 7.872], [9.26, 5.517, 9.141], [6.695, 2.661, 6.332], [10.453, 11.17, 6.168], [2.122, 10.451, 3.973], [10.742, 1.942, 1.48], [5.269, 3.244, 4.138], [5.291, 6.814, 7.816], [5.922, 4.844, 2.115], [11.327, 4.498, 10.589], [6.52, 0.165, 2.18], [6.931, 4.759, 8.34], [3.448, 7.762, 6.208], [8.296, 7.134, 4.194], [5.985, 11.043, 4.768], [1.797, 7.885, 11.143], [1.526, 9.572, 6.398], [0.61, 8.057, 1.998], [4.739, 9.812, 2.898], [7.257, 4.855, 4.848], [7.516, 1.703, 8.75], [3.354, 4.092, 2.577], [8.41, 10.016, 7.869], [6.166, 9.524, 9.447], [2.427, 5.894, 9.617], [5.977, 7.195, 5.342], [5.16, 4.708, 6.344], [7.727, 2.513, 2.123], [1.304, 0.643, 5.859], [0.384, 1.952, 10.454], [7.307, 9.38, 3.156], [10.99, 1.642, 4.174], [8.589, 8.51, 9.99], [11.202, 11.294, 11.343], [9.123, 4.087, 6.944], [3.508, 10.404, 9.704], [4.909, 9.613, 0.318], [9.303, 1.772, 10.785], [0.08, 10.541, 2.353], [8.173, 0.613, 6.355], [3.65, 11.076, 6.031], [5.098, 2.325, 1.703], [2.043, 3.384, 9.283], [5.764, 0.382, 7.279], [4.423, 4.451, 8.821], [8.611, 9.526, 5.388], [2.628, 10.494, 1.407], [1.73, 5.835, 1.497], [9.909, 8.802, 3.196], [6.741, 1.509, 11.335], [0.094, 4.546, 5.545], [8.102, 11.064, 10.223], [11.103, 9.326, 9.553], [9.062, 5.175, 0.289]], "Si": [[7.401, 6.422, 5.338], [2.835, 4.638, 8.694], [5.466, 5.198, 7.857], [1.602, 11.023, 2.549], [10.885, 9.125, 1.966], [10.046, 5.51, 10.573], [7.773, 9.749, 9.359], [6.559, 1.632, 1.473], [0.239, 2.09, 2.766], [2.019, 8.117, 6.885], [4.921, 3.687, 2.579], [3.909, 9.463, 1.57], [10.139, 8.514, 10.538], [6.08, 3.797, 5.385], [2.651, 7.466, 9.828], [1.852, 7.406, 1.23], [8.919, 10.671, 6.482], [8.531, 8.754, 3.978], [0.957, 5.377, 6.689], [7.045, 1.374, 7.229], [1.955, 4.274, 1.827], [10.712, 1.301, 11.454], [8.393, 5.236, 7.855], [7.893, 1.17, 10.262], [11.228, 1.037, 5.682], [2.163, 10.798, 5.535], [4.705, 9.447, 10.183], [6.152, 10.512, 3.237], [5.038, 7.777, 6.531], [1.027, 3.428, 10.554], [10.69, 3.806, 6.761], [5.223, 10.818, 6.181]]}}, "structure_relaxed_by_dft": {"cubic_cell_side_angstrom": 11.486, "positions_angstrom": {"La": [[8.087, 4.783, 2.211], [1.302, 10.789, 9.943]], "O": [[1.53, 1.146, 2.541], [2.424, 4.97, 7.139], [3.294, 7.995, 1.795], [0.757, 3.651, 2.746], [1.937, 3.51, 0.387], [10.116, 8.973, 0.572], [5.442, 9.3, 6.761], [10.913, 2.223, 6.745], [10.759, 6.983, 10.543], [8.108, 6.452, 6.806], [2.082, 8.222, 8.51], [4.208, 7.853, 10.033], [0.91, 7.001, 6.461], [11.462, 4.745, 7.884], [9.217, 5.48, 9.171], [6.696, 2.647, 6.322], [10.462, 11.171, 6.13], [2.148, 10.46, 3.954], [10.713, 1.975, 1.491], [5.263, 3.216, 4.132], [5.261, 6.793, 7.818], [5.868, 4.882, 2.144], [11.296, 4.456, 10.592], [6.585, 0.231, 2.243], [6.902, 4.736, 8.337], [3.42, 7.752, 6.208], [8.263, 7.126, 4.202], [6.014, 11.02, 4.795], [1.829, 7.932, 11.156], [1.531, 9.59, 6.38], [0.631, 8.04, 2.016], [4.725, 9.912, 2.876], [7.231, 4.852, 4.853], [7.518, 1.711, 8.752], [3.338, 4.06, 2.585], [8.428, 9.982, 7.836], [6.217, 9.464, 9.453], [2.411, 5.893, 9.647], [5.95, 7.187, 5.349], [5.135, 4.683, 6.344], [7.727, 2.616, 2.056], [1.316, 0.665, 5.821], [0.387, 1.915, 10.486], [7.277, 9.37, 3.135], [10.986, 1.66, 4.168], [8.646, 8.487, 9.962], [11.176, 11.291, 11.452], [9.102, 4.075, 6.947], [3.587, 10.382, 9.677], [4.922, 9.603, 0.316], [9.302, 1.769, 10.772], [0.064, 10.505, 2.4], [8.189, 0.609, 6.365], [3.661, 11.091, 6.014], [5.11, 2.34, 1.68], [1.997, 3.383, 9.265], [5.778, 0.368, 7.296], [4.387, 4.432, 8.823], [8.615, 9.531, 5.35], [2.588, 10.477, 1.364], [1.768, 5.837, 1.474], [9.868, 8.742, 3.145], [6.745, 1.452, 11.335], [0.064, 4.567, 5.548], [8.138, 11.049, 10.181], [11.148, 9.378, 9.544], [9.12, 5.295, 0.334]], "Si": [[7.373, 6.416, 5.353], [2.8, 4.643, 8.701], [5.434, 5.176, 7.862], [1.584, 11.016, 2.543], [10.89, 9.091, 1.961], [10.069, 5.527, 10.563], [7.816, 9.719, 9.335], [6.582, 1.666, 1.464], [0.228, 2.106, 2.76], [1.997, 8.137, 6.891], [4.909, 3.681, 2.582], [3.914, 9.482, 1.562], [10.2, 8.504, 10.489], [6.062, 3.779, 5.383], [2.662, 7.466, 9.833], [1.882, 7.413, 1.24], [8.934, 10.662, 6.458], [8.506, 8.742, 3.954], [0.921, 5.408, 6.695], [7.053, 1.37, 7.232], [1.958, 4.273, 1.814], [10.687, 1.304, 11.482], [8.37, 5.217, 7.87], [7.897, 1.15, 10.25], [11.235, 1.048, 5.671], [2.172, 10.813, 5.521], [4.755, 9.409, 10.177], [6.162, 10.547, 3.246], [5.008, 7.766, 6.541], [1.009, 3.404, 10.554], [10.675, 3.811, 6.769], [5.228, 10.806, 6.198]]}}, "run_times": ["melt and quench on the learned potential PET-MAD-S 1.6, 6 runs (98 to 101 atoms): 2,945 to 5,083 s each on 4 vCPUs (AMD EPYC, Intel Xeon).", "r²SCAN+rVV10 relaxation in VASP, 6 runs (98 to 101 atoms): 247 to 1,398 s each on 16 vCPUs (AMD EPYC, Intel Xeon).", "r²SCAN response to a field in VASP, 4 runs (98 to 101 atoms): 908 to 2,475 s each on 16 vCPUs (AMD EPYC, Intel Xeon).", "r²SCAN+rVV10 force constants in VASP, 4 runs (98 to 101 atoms): 487 to 1,008 s each on 16 vCPUs (AMD EPYC, Intel Xeon).", "r²SCAN+rVV10 elastic constants in VASP, 6 runs (98 to 101 atoms): 761 to 1,319 s each on 16 vCPUs (AMD EPYC, Intel Xeon).", "HSE06 levels in VASP, 4 runs (98 to 101 atoms): 157 to 538 s each on 16 vCPUs (AMD EPYC, Intel Xeon).", "r²SCAN optical spectrum in VASP, 4 runs (98 to 101 atoms): 435 to 1,452 s each on 16 vCPUs (AMD EPYC, Intel Xeon)."]}